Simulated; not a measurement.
{"formula": "ScZrNi10", "space_group": "Pmmm", "property": "magnetic ground state among collinear orders", "method": {"name": "r²SCAN", "program": "dft", "known_error": "On metals of V to Ni other than oxides and halides in our tests, it told rightly whether a magnet has a net moment or is an antiferromagnet in 82 of 96, made strong magnets' net moments 14% too large on average, and gave moments to 13 of 22 that have no magnetic order. Its competing phases and elements may have used any of our builds. Put on one zero, their energies agreed within 0.13 meV per atom in nine of ten, but about one magnetic run in fifty ended in another state."}, "notes": ["The moments are spins alone, and a site's is that within a sphere whose radius is about 0.4 of its atom's shortest bond.", "A label such as Ni1 counts that element's sites, in the structure's order.", "Moments that are too large can reverse the polarisation's sign, as they do in iron.", "In our tests r²SCAN made most magnetic metals' net moments too large, a few by over half. A weak moment can be several times too large, and even a large one may not be real."], "caution": "Some of these results are doubtful; see the notes after them.", "values": {"magnetic_order": "ferromagnetic", "kind_of_order_is_decided_in_this_method": true, "net_moment_μB_per_formula_unit": 3.48, "magnetisation_T": 0.27, "site_moments_μB": {"Sc": -0.1, "Zr": -0.1, "Ni1": 0.47, "Ni2": 0.49, "Ni3": 0.33, "Ni4": 0.35, "Ni5": 0.48}, "spin_polarisation_at_fermi_level_percent": -44, "list_of_orders": [{"order": "parallel spins", "energy_meV_per_magnetic_atom": 0}, {"order": "no moments", "energy_meV_per_magnetic_atom": 23}]}, "structure": {"cell": {"a": 3.915, "b": 4.702, "c": 8.141}, "sites": [["Sc", "1a", 0, 0, 0], ["Zr", "1g", 0, 0.5, 0.5], ["Ni", "1d", 0.5, 0, 0.5], ["Ni", "1f", 0.5, 0.5, 0], ["Ni", "2q", 0, 0, 0.3333], ["Ni", "2r", 0, 0.5, 0.1666], ["Ni", "4v", 0.5, 0.2515, 0.2515]], "relaxed_in": "r²SCAN", "starting_structure": "a calculated one from the Alexandria database"}, "ground_state": {"method": "r²SCAN", "program": "dft", "energy_above_hull_meV_per_atom": 22}, "notes_on_the_results": {"notes": ["By their coarse meshes of k-points, the list's energies can be several meV off.", "The polarisation is averaged over about 0.1 eV, and is negative since it favours the minority spin.", "DFT often gives a metal weak moments that the real one lacks, so this one's may not be real.", "This is the lowest state found from 13 collinear starts. The list's distances and energies, per Ni, are from rougher runs with fewer k-points, on the structure relaxed from parallel spins. With the two compared states relaxed and with the full k-points, the best other state lies 21 meV per Ni higher."]}}